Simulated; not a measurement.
{"formula": "Ca3MgAl", "space_group": "Pm-3m", "property": "optical response and colour of a metal", "method": {"name": "r²SCAN", "program": "dft", "known_error": "In our tests on 21 metals, its reflectance near 633 nm missed the measured one by 4 percentage points in the median, but by 19 to 28 in copper, TiN and AuAl₂, and in an earlier test by 38 in VN."}, "notes": ["The spectrum is that of independent particles, without local fields or spin–orbit coupling. The free electrons' damping isn't calculated, but taken as 0.1 eV. The transitions between bands are smeared by 0.1 eV, and their lifetimes, which would smooth peaks and dips, are left out.", "A reflectance is a flat surface's at normal incidence, and the colour is that of its mirror reflection in daylight. They and ε are means over polarisations. The film is free-standing and has that mean ε, and the sunlight is AM1.5G. The sphere is far smaller than the wavelength, and a value for a range is a mean over photon energy. The dip is the lowest clear local minimum from 390 to 750 nm, and its place is only rough.", "The lowest plasmon is taken as the first energy at which ε₁ rises through zero with an ε₂ under 2, or under 5 if that zero is sharp. The strongest peak of energy loss can lie far higher. Over 8 eV ε₁ often grazes zero, so the plasmon can be many eV wide, and another zero could have counted. Its energy hasn't been tested against measurement."], "values": {"unscreened_plasma_energy_of_free_electrons_eV": 3.28, "lowest_plasmon_eV": 10.21, "interband_onset_eV": null, "reflectance_percent": {"450 nm": 50, "550 nm": 45, "633 nm": 57, "650 nm": 61}, "permittivity_at_633_nm": {"ε1": -5.2, "ε2": 7.0}, "dip_in_reflectance": {"wavelength_nm": 550, "reflectance_percent": 44}, "interband_ε2": {"0.5 eV": 69, "0.75 eV": 46, "1 eV": 27, "1.25 eV": 17, "1.5 eV": 15, "2 eV": 7.2, "3 eV": 5.6, "5 eV": 2.3}, "plasmonic_quality_−ε1/ε2_at_633_nm": 0.75, "colour_CIELAB": {"L*": 76, "a*": 6, "b*": -1, "C*": 6}, "sunlight_absorbed_by_an_opaque_piece_percent": 36, "daylight_through_a_10_nm_film_percent": 46, "absorption_of_a_small_sphere_in_water_um2_per_um3": {"400 to 700 nm": 36, "700 to 1350 nm": 6.4}, "mean_interband_ε2_from_800_to_2500_nm": 32}, "structure": {"cell": {"a": 7.771}, "sites": [["Ca", "1a", 0, 0, 0], ["Ca", "8g", 0.2701, 0.2701, 0.2701], ["Mg", "3d", 0.5, 0, 0], ["Al", "3c", 0, 0.5, 0.5]], "relaxed_in": "r²SCAN", "starting_structure": "a calculated one from the Alexandria database"}, "ground_state": {"method": "r²SCAN", "program": "dft", "energy_above_hull_meV_per_atom": 72, "magnetic_order": "none"}, "notes_on_the_results": {"notes": ["With the transitions between bands, the lowest plasmon lies at 10.21 eV, where the mean ε₁ rises through zero and ε₂, with the free electrons' part, is 0.17.", "Up to 8 eV, the mean ε₂ of the transitions between bands has a local peak of 9.2 at 2.4 eV. It is already over 1 at 0.3 eV, the lowest energy that is looked at, so no onset is given. A clear window, in which it stays under 1 just above the plasmon, is looked for only where the plasmon lies under 5 eV.", "Between 0.5 and 5 eV, a small sphere of it in water absorbs with its most prominent peak at 4.80 eV, where its cross-section for each volume is 152 μm² per μm³ and ε is −2.2 + 2.7i. The sphere's plasmon needs ε₁ near −3.5 and a small ε₂.", "The remaining notes are on the crystal's structure and ground state.", "Another structure of this formula, one from Alexandria in space group Cmcm, lies 28 meV per atom below the crystal."]}, "run_times": {"this_property": ["r²SCAN single point with independent-particle optics (15 atoms, 128 k-points, 237 bands, k·p interpolation between the k-points): 2.1 min on 4 vCPUs (Intel Xeon)."]}}